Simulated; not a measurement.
{"formula": "BPSe4", "space_group": "I222", "property": "relaxed structure and formation energy", "method": {"name": "r²SCAN+rVV10", "program": "dft", "known_error": "On crystals of molecules or chains in our tests, it missed measured formation enthalpies by 0.07 eV per atom and volumes by 3% on average. Its competing phases and elements may have used any of our builds. Put on one zero, their energies agreed within 0.13 meV per atom in nine of ten, but about one magnetic run in fifty ended in another state."}, "notes": ["The hull is built from a list of measured and predicted phases of these elements, in the same method. Most of those were relaxed by a learned potential and then loosely by DFT, which in a few left the potential's cell as it was.", "Through its 4 Se, B shares edges with 2 P. Through its 4 Se, P shares edges with 2 B.", "Our list of phases has no other structure of this formula, so none was compared.", "The gap in r²SCAN+rVV10 is typically 20 to 30% too narrow, by our tests."], "caution": "Some of these results are doubtful; see the notes after them.", "structure": {"cell": {"a": 5.628, "b": 6.115, "c": 8.732}, "sites": [["B", "2a", 0, 0, 0], ["P", "2b", 0.5, 0, 0], ["Se", "8k", 0.2314, 0.1993, 0.1213]], "relaxed_in": "r²SCAN+rVV10", "before_relaxation": {"source": "a calculated one from the Alexandria database", "space_group": "I222", "cell": {"a": 5.696, "b": 6.522, "c": 10.328}, "sites": [["B", "2a", 0, 0, 0], ["P", "2b", 0.5, 0, 0], ["Se", "8k", 0.2308, 0.18, 0.1079]]}}, "values": {"formation_energy_eV_per_atom": -0.1, "energy_above_hull_meV_per_atom": 65, "cohesive_energy_eV_per_atom": 3.54, "band_gap_eV": 1.13, "gap_is_direct": false, "least_direct_gap_eV": 1.2, "density_g_per_cm3": 3.95, "volume_Å3_per_atom": 25.04, "magnetic_order": "none", "dimensions_of_bonding": 1, "is_polar": false, "nearest_neighbours_Å": {"B–Se": 2.07, "P–Se": 2.21}, "neighbours": {"B": "4 Se at 2.07 Å", "P": "4 Se at 2.21 Å", "Se": "1 B at 2.07 Å and 1 P at 2.21 Å (B–Se–P 82°)"}, "lowest_mixture_of_other_formulas": [{"formula": "Se", "share_of_atoms": 0.667}, {"formula": "BP", "space_group": "F-43m", "share_of_atoms": 0.333, "formation_energy_eV_per_atom": -0.495, "structure_is_from": "the Materials Project"}], "energy_above_that_mixture_meV_per_atom": 65}, "notes_on_the_results": {"notes": ["DFT reaches this structure both by itself and after a learned potential has taken the relaxation's first steps. No distortion of lower symmetry was looked for, except any that an order of spins or orbitals brings, so the crystal may be unstable against one.", "In a separate calculation of its elastic constants at 0 K, a strain lowered the structure's energy, so it came out mechanically unstable. These values are for it undistorted.", "The strongest bonds, judged by their lengths, form chains, and the shortest contact between those is Se–Se at 3.65 Å.", "The formation energy is relative to α-rhombohedral B, black P (measured enthalpies usually start from red P or else from white P, which lies higher) and trigonal Se.", "No moments survive from a start with parallel spins.", "The band gap is indirect, from a point near k = (0, 0.67, 0) to the zone-boundary point k = (0, 0, 1). The least direct gap lies at the zone-boundary point k = (0, 0, 1). Here k is in the reciprocal axes of the conventional cell."]}, "run_times": {"relaxation_and_ground_state": ["The learned potential PET-MAD, first guess at the structure, which DFT may not use (6 atoms): 11 s on 4 vCPUs (AMD EPYC).", "r²SCAN+rVV10 single point, 2 runs (6 atoms, spin-polarised): 11 s (48 k-points) and 12 s (4×4×4 k-mesh) on 4 vCPUs (AMD EPYC).", "r²SCAN+rVV10 relaxation, 4 runs (6 atoms): from 10 s (4×4×4 k-mesh, 2 steps) to 16 s (4×4×4 k-mesh, 8 steps) on 4 vCPUs (AMD EPYC), summing to 48 s.", "r²SCAN+rVV10 relaxation (6 atoms, 288 k-points, 5 steps): 11 s on 16 vCPUs (AMD EPYC).", "r²SCAN+rVV10 single point with band energies, 2 runs (6 atoms, 4×4×4 k-mesh): 7 s (bands at 12 k-points) and 17 s (bands at 73 k-points) on 4 vCPUs (AMD EPYC).", "Together these used 10 vCPU-minutes."]}}